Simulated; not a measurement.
{"formula": "Sb7O5F11", "space_group": "C2", "property": "spin–orbit splittings at the band edges", "method": {"name": "r²SCAN with spin–orbit coupling", "program": "dft", "known_error": "In our tests on 11 semiconductors with no atom heavier than tellurium, r²SCAN's split-off energies were typically 5% under the measured ones (in Carrier and Wei, arXiv:cond-mat/0403409), while its gaps are usually too narrow, and its spin splittings have had only one test against measurement (Sakano et al., arXiv:1205.3005)."}, "notes": ["The bands, and so the gap, were made self-consistent with spin–orbit coupling, with no atom moved.", "Coordinates of k are in the reciprocal axes of the conventional cell.", "The remaining notes are on the crystal's structure and ground state.", "The gap in r²SCAN is typically 20 to 30% too narrow, by our tests."], "caution": "The crystal's structure or ground state is in some doubt; see the notes after the results.", "structure": {"cell": {"a": 14.821, "b": 5.618, "c": 9.091, "beta": 103.9}, "sites": [["Sb", "2a", 0, 0, 0], ["Sb", "4c", 0.0687, 0.3197, 0.7304], ["Sb", "4c", 0.1062, 0.8945, 0.4253], ["Sb", "4c", 0.2072, 0.3289, 0.1603], ["O", "2b", 0, 0.0256, 0.5], ["O", "4c", 0.0376, 0.1176, 0.2405], ["O", "4c", 0.0996, 0.2308, 0.9764], ["F", "2b", 0, 0.491, 0.5], ["F", "4c", -0.0031, 0.5924, 0.2108], ["F", "4c", 0.1533, 0.8226, 0.676], ["F", "4c", 0.1774, 0.1854, 0.4912], ["F", "4c", 0.2116, 0.7259, 0.9669], ["F", "4c", 0.2096, -0.0027, 0.2244]], "relaxed_in": "r²SCAN", "starting_structure": "a guess, made by putting other elements into another crystal's structure, and relaxing or resizing it with learned potentials"}, "values": {"r²SCAN_gap_without_the_coupling_eV": 4.31, "r²SCAN_gap_with_the_coupling_eV": 4.27, "valence_top_at": "near k = (1, 0.2, −0.5)", "conduction_bottom_at": "near k = (0.83, 0, −0.5)", "valence_spin_splitting_meV": 0, "conduction_spin_splitting_meV": 12, "conduction_spin_splitting_coefficient_α_eV_Å": 0.17}, "ground_state": {"method": "r²SCAN", "program": "dft", "energy_above_hull_meV_per_atom": 24, "magnetic_order": "none"}, "notes_on_the_results": {"notes": ["Without the coupling, neither edge is a threefold level that lies clear of the other bands, so no split-off energy is given.", "Spins at the valence edge: the band's two branches lie within 1 meV of each other. The edge is a valley away from the k-points at which time reversal makes them meet, so it has no linear coefficient.", "Spins at the conduction edge: the band's two branches lie 12 meV apart. The edge lies 0.073 Å⁻¹ from the zone-boundary point k = (1, 0, −0.5), where time reversal makes them meet, and 3.2 meV lower than the band there. Near that point they part by 2αk, with a linear coefficient α of 0.17 eV Å roughly along [1 0 3], 0.11 along [0 1 0], and 0.07 at right angles to both. The edge's offset is partly in a direction with less splitting, and parts the levels only as 0.038 Å⁻¹ would at the largest α. The spins point towards the point or away from it, in a radial pattern, one way where k lies roughly along [3 0 1] and the other way where it lies across that. Their component along any one axis makes up at most 63% of their squared length, with each direction of k weighted by its splitting squared. Rashba's pattern makes up 2% of the spins' squared length, with the same weights.", "The remaining notes are on the crystal's structure and ground state.", "The crystal's relaxation moved far from the starting structure."]}, "run_times": {"this_property": ["r²SCAN+SOC single point with band energies (23 atoms, 30 k-points, with a search for the band edges over many further k-points): 1.9 min on 16 vCPUs (AMD EPYC)."]}}